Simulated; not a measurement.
{"formula": "YFe4Zn", "space_group": "F-43m", "property": "magnetic ground state among collinear orders", "method": {"name": "r²SCAN", "program": "dft", "known_error": "On metals of V to Ni other than oxides and halides in our tests, it told rightly whether a magnet has a net moment or is an antiferromagnet in 82 of 96, made strong magnets' net moments 14% too large on average, and gave moments to 13 of 22 that have no magnetic order. Its competing phases and elements may have used any of our builds. Put on one zero, their energies agreed within 0.13 meV per atom in nine of ten, but about one magnetic run in fifty ended in another state."}, "notes": ["The moments are spins alone, and a site's is that within a sphere whose radius is about 0.4 of its atom's shortest bond.", "Moments that are too large can reverse the polarisation's sign, as they do in iron.", "r²SCAN puts the magnetic metals Cr, Fe and Co too low in energy beside many of their compounds, so one that has been made can seem unstable, most of all where that element is among its competing phases.", "In our tests r²SCAN made most magnetic metals' net moments too large, a few by over half. A weak moment can be several times too large, and even a large one may not be real."], "caution": "Some of these results are doubtful; see the notes after them.", "values": {"magnetic_order": "ferromagnetic", "kind_of_order_is_decided_in_this_method": true, "net_moment_μB_per_formula_unit": 9.25, "magnetisation_T": 1.21, "site_moments_μB": {"Y": -0.34, "Fe": 2.64, "Zn": -0.15}, "spin_polarisation_at_fermi_level_percent": -31, "list_of_orders": [{"order": "parallel spins", "energy_meV_per_magnetic_atom": 0}, {"order": "spins opposed in 1/4 of the Fe–Fe pairs at 2.51 Å and half at 4.34 Å", "energy_meV_per_magnetic_atom": 58}, {"order": "spins opposed in 1/3 of the Fe–Fe pairs at 2.51 Å and 2/3 at 4.34 Å", "energy_meV_per_magnetic_atom": 88}, {"order": "spins opposed in 2/3 of the Fe–Fe pairs at 2.51 Å and 1/3 at 4.34 Å", "energy_meV_per_magnetic_atom": 277}]}, "structure": {"cell": {"a": 7.095}, "sites": [["Y", "4a", 0, 0, 0], ["Fe", "16e", 0.6247, 0.6247, 0.6247], ["Zn", "4c", 0.25, 0.25, 0.25]], "relaxed_in": "r²SCAN", "starting_structure": "a calculated one from the Alexandria database"}, "ground_state": {"method": "r²SCAN", "program": "dft", "energy_above_hull_meV_per_atom": 184}, "notes_on_the_results": {"notes": ["By their coarse meshes of k-points, the list's energies can be several meV off.", "The polarisation is averaged over about 0.1 eV, and is negative since it favours the minority spin.", "The opposed moments on Y are too small to count in the order's name, and over 0.5 μB they would make it ferrimagnetic.", "This is the lowest state found from nine collinear starts. The list's distances and energies, per Fe, are from rougher runs with fewer k-points, on the structure relaxed from parallel spins. With the two compared states relaxed and with the full k-points, the best other state lies 44 meV per Fe higher. The list leaves out further states, from +104 up."]}}